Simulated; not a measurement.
{"formula": "Sc5Ge2", "space_group": "C2/c", "property": "Bader charges", "method": {"name": "r²SCAN, with Bader's analysis of the density", "program": "our DFT code", "known_error": "In our tests on over 100 crystals, our DFT code's and VASP's mean charges of an element differed by 0.01 e in the median, and by about 0.3 e at most, in perchlorates, where our DFT code's match a calculation with all the electrons."}, "notes": ["Sites are numbered by element in the order of the structure's list, and are given only where an element's atoms differ by 0.05 e or more.", "A Bader charge is not an oxidation state: in a salt it's usually smaller, and in an alloy it also counts how the atoms share the space.", "Our own script averages the atoms' charges, and gives any maximum of the density on a bond between two like atoms of a non-metal or metalloid to those atoms.", "Electrons between the atoms, as in an electride, count as an atom's unless the density has a maximum there."], "caution": "The crystal's structure or ground state is in some doubt; see the notes after the results.", "values": {"mean_charges_e": {"Sc": 1.06, "Ge": -2.65}, "charges_of_unlike_sites_e": {"Sc1": 1.13, "Sc2": 1.15, "Sc3": 0.93}, "mean_basin_volumes_Å3": {"Sc": 16.7, "Ge": 34.5}}, "structure": {"cell": {"a": 14.504, "b": 5.775, "c": 7.338, "beta": 97.35}, "sites": [["Sc", "4e", 0, 0.1289, 0.25], ["Sc", "8f", 0.0932, 0.3725, 0.9226], ["Sc", "8f", 0.2238, 0.0782, 0.3211], ["Ge", "8f", 0.1041, 0.1845, 0.582]], "relaxed_in": "r²SCAN", "starting_structure": "a calculated one from the Alexandria database"}, "ground_state": {"method": "r²SCAN", "program": "our DFT code", "energy_above_hull_meV_per_atom": 59, "magnetic_order": "antiferromagnetic", "kind_of_order_is_decided_in_this_method": false}, "notes_on_the_results": {"notes": ["The remaining notes are on the crystal's structure and ground state.", "The magnetic order is undecided, since the lowest states are too close to rank with confidence. DFT often gives a metal weak moments that the real one lacks, so this one's may not be real.", "In its magnetic order, a distortion strains the crystal by up to 0.6% and shifts atoms by up to 0.05 Å, which is averaged out in the structure that is given."]}, "run_times": {"this_property": ["Our DFT code, r²SCAN single point with Bader charges, 2 runs (28 atoms, 192 k-points, spin-polarised): 6.5 to 17 min each on 16 vCPUs (AMD EPYC)."]}}